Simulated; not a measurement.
{"material": "amorphous Hf₈₃Lu₁₇ oxynitride with 50% N", "nominal_atomic_percent": {"Hf": 32.78, "Lu": 6.71, "N": 30.25, "O": 30.25}, "how_its_cells_were_made": "The learned potential PET-MAD-S 1.6 cooled 6 melts of about 102 atoms (starting temperature 4300 to 4500 K) at 96 to 290 K/ps, with its pressure corrected to DFT's, to 45% of their starting temperature, and then to 300 K in a few ps. VASP, in r²SCAN+rVV10 without spin, then relaxed each glass's atoms and volume at 0 K. Springs kept the hot anions from pairing. So fast a quench leaves more disorder than a real glass has, and the composition may really crystallise or unmix.", "cell": "Number 4 of 6. One cell's values scatter about the glass's.", "atoms_in_the_cell": {"Hf": 33, "Lu": 7, "N": 31, "O": 30}, "structure": {"method": "A learned potential's quench, last relaxed in r²SCAN+rVV10 by our DFT code.", "cubic_cell_side_angstrom": 10.923, "positions_angstrom": {"Hf": [[8.21, 4.26, 9.39], [2.21, 9.8, 5.79], [3.01, 10.13, 8.84], [9.98, 9.0, 5.0], [10.92, 1.56, 4.72], [10.74, 10.46, 7.85], [0.27, 4.06, 6.78], [3.65, 5.89, 2.87], [8.66, 6.68, 6.75], [8.3, 1.95, 7.33], [1.56, 3.16, 1.58], [2.99, 2.09, 7.52], [5.72, 4.3, 6.24], [0.39, 7.43, 8.35], [4.95, 9.23, 3.26], [0.32, 2.51, 9.52], [8.68, 3.94, 4.6], [6.84, 6.65, 4.03], [0.4, 5.93, 3.92], [0.95, 0.06, 0.26], [9.19, 8.89, 2.0], [7.5, 6.1, 1.01], [8.47, 8.17, 9.62], [2.93, 7.59, 0.07], [5.43, 1.33, 5.42], [4.7, 4.27, 0.12], [5.82, 1.51, 9.34], [4.28, 1.19, 1.42], [1.47, 8.64, 2.9], [2.04, 5.11, 9.31], [9.35, 3.12, 1.57], [8.72, 0.38, 10.24], [5.99, 3.49, 2.84]], "Lu": [[5.75, 9.44, 0.01], [10.79, 5.95, 0.68], [2.84, 6.57, 6.06], [5.44, 6.74, 8.9], [7.03, 9.88, 7.05], [3.01, 3.15, 4.31], [7.52, 0.6, 3.04]], "N": [[9.76, 2.73, 5.98], [4.23, 2.88, 6.11], [3.75, 5.85, 10.1], [1.19, 6.88, 10.1], [3.58, 0.07, 6.96], [7.2, 10.18, 9.41], [4.75, 1.84, 3.4], [7.77, 2.21, 9.56], [10.03, 9.63, 9.6], [2.01, 6.91, 1.99], [2.38, 5.28, 4.42], [5.45, 2.47, 0.51], [10.37, 1.65, 0.43], [10.81, 4.47, 2.54], [6.4, 1.07, 7.3], [1.64, 3.39, 8.24], [9.31, 6.47, 8.7], [7.77, 5.1, 2.99], [1.33, 5.92, 7.44], [1.65, 9.04, 7.7], [8.87, 4.7, 0.35], [0.97, 4.11, 10.77], [1.52, 8.01, 4.93], [6.9, 2.76, 4.88], [10.06, 5.46, 5.5], [9.11, 7.46, 0.58], [10.42, 7.79, 3.33], [0.41, 10.64, 5.59], [2.3, 1.35, 0.94], [1.45, 0.66, 9.05], [3.41, 4.0, 1.96]], "O": [[7.2, 7.97, 2.53], [1.33, 2.12, 3.37], [9.85, 1.21, 8.55], [6.07, 10.34, 4.69], [9.39, 2.16, 3.48], [1.49, 2.55, 5.85], [8.85, 10.8, 6.71], [8.07, 7.97, 5.2], [6.43, 5.07, 10.1], [4.71, 5.89, 7.02], [4.85, 7.38, 4.11], [5.64, 10.58, 1.9], [9.94, 3.73, 8.41], [4.51, 0.17, 10.23], [3.09, 9.82, 3.71], [5.17, 4.86, 4.24], [8.24, 10.54, 1.18], [6.69, 7.55, 10.56], [9.96, 8.38, 6.96], [7.23, 3.9, 7.56], [4.33, 2.84, 8.93], [4.28, 8.48, 9.45], [2.25, 9.48, 10.77], [5.52, 5.41, 1.66], [9.05, 10.21, 3.75], [7.37, 5.49, 5.65], [7.12, 7.76, 7.8], [4.36, 8.26, 1.52], [7.49, 2.44, 1.96], [0.22, 9.79, 1.77]]}}, "density": {"method": "The volume that VASP's r²SCAN+rVV10 gave after the learned potential's quench.", "known_error": "It was 4% from the measured density (root mean square) in 45 oxide glasses and dense films.", "g_per_cm3": 10.2}, "thermal_conductivity": {"method": "Calculated by the harmonic theory of Allen and Feldman, in r²SCAN+rVV10 without spin, by our plane-wave PAW DFT code. That relaxed the cell's atoms again at its volume, to 0.003 eV/Å, and found its force constants by perturbation theory, at 500 eV and Γ. They were interpolated to 4×4×4 wavevectors, with the long-ranged forces of the Born charges. A mode's diffusivity sums its couplings to the others by the heat flux, and we gave that sum's delta function a Gaussian's standard deviation of 1.1 meV, which is four spacings of the lower half of the modes. The modes have Bose–Einstein statistics, and the structure is frozen at every temperature. Anharmonicity, the long free paths of sound waves, any electrons' heat and a film's interfaces are left out.", "known_error": "It usually reads low, and it failed its check on films. For about 55 bulk oxide glasses at room temperature, it gave a median 0.8 of the measured value, and 0.65 to 1.1 for eight in ten. About a quarter of those were measured as diffusivities, which we multiplied by our own heat capacities. For 19 oxide and nitride films the median was 0.8 too, but that range was 0.5 to 1.6, and it predicted the changes between one laboratory's films no better than assuming none. In–Zn and In–Ga–Zn oxides read 0.45 to 0.75, and no oxide of Hf or Zr could be checked. Other temperatures are nearly unchecked, and the cold values can be much lower still, as Si₃N₄'s was at 100 K.", "at_300_k_w_per_m_k": 0.809, "along_x_y_and_z_at_300_k_w_per_m_k": [0.793, 0.807, 0.826], "by_temperature_w_per_m_k": {"100 K": 0.427, "150 K": 0.566, "200 K": 0.673, "250 K": 0.752, "300 K": 0.809, "400 K": 0.88, "500 K": 0.92, "600 K": 0.944}}, "dielectric_response": {"method": "Perturbation theory in r²SCAN+rVV10 by our DFT code, on a shifted 2×2×2 mesh, with the ions' part from the harmonic modes at Γ. One soft mode can dominate that part in a cell.", "known_error": "These weren't themselves checked against measurements. In 356 oxide cells both constants were a median 2% above those of a method in VASP, whose static constant erred by about 25% against measured oxides. That one was 1.6 to 1.8 times too high for five of nine films with much La or Zr, and only 0.4 to 0.6 of the four highest measured constants, those of Nb₂O₅, SrTa₂O₆, LaLuO₃ and a bismuth borate.", "electronic_dielectric_constant": 6.03, "static_dielectric_constant": 32.3, "mean_born_charges_e": {"Hf": 4.83, "Lu": 3.77, "N": -3.33, "O": -2.75}}, "notes_on_the_results": {"remarks": ["2 of the 6 melts showed Bragg peaks at first, and ended amorphous only when cooled again, faster."]}, "run_times": ["r²SCAN+rVV10 relaxation, perturbation theory with a field and Allen–Feldman sums in our DFT code (101 atoms): 1,055 s on 16 vCPUs (AMD EPYC)."]}